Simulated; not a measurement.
{"formula": "BaPdF6", "space_group": "R-3", "property": "dielectric response", "method": {"name": "r²SCAN perturbation theory, at 0 K", "program": "dft", "known_error": "In our tests against measurements, in r²SCAN, electronic permittivities under 5, in transition metals' compounds, were typically 10% off (4 crystals), and static ones under 20 were 4% off (85, mostly measured at room temperature)."}, "notes": ["The indices and the reflectance, at normal incidence, hold well below the gap and above the vibrations, and the polarisability is by Clausius and Mossotti's relation. A single permittivity is a mean over directions, and the single index and the reflectance follow from the mean electronic permittivity. The principal indices are listed lowest first, and the birefringence is their spread.", "Tensors have x along a and y in the plane of a and b, and a Born tensor is that of the atom at its site's listed position, with a row for each direction of the field.", "The listed frequencies are harmonic, at Γ and transverse, with each degenerate set given once. Stability away from Γ wasn't calculated.", "The remaining notes are on the crystal's structure and ground state.", "In our tests on compounds of Rh, Ir, Pd, Pt or Au with oxygen or a halogen, the gap in r²SCAN was typically 30 to 50% narrower than HSE06's, which may itself be too wide."], "values": {"static_permittivity": 7.56, "electronic_permittivity": 2.63, "ionic_permittivity": 4.93, "refractive_index": 1.62, "principal_refractive_indices": [1.617, 1.617, 1.635], "birefringence": 0.018, "reflectance_below_the_gap": 0.056, "electronic_polarisability_Å3_per_formula_unit": 10.6, "static_permittivity_tensor": [[6.91, 0, 0], [0, 6.91, 0], [0, 0, 8.87]], "electronic_permittivity_tensor": [[2.61, 0, 0], [0, 2.61, 0], [0, 0, 2.67]], "born_charges_e": [{"site": "Ba", "mean": 2.78, "tensor": [[2.75, 0.29, 0], [-0.29, 2.75, 0], [0, 0, 2.84]]}, {"site": "Pd", "mean": 2.83, "tensor": [[2.75, -0.1, 0], [0.1, 2.75, 0], [0, 0, 2.98]]}, {"site": "F", "mean": -0.93, "tensor": [[-0.75, -0.27, -0.38], [-0.21, -1.08, -0.6], [-0.25, -0.57, -0.97]]}], "infrared_active_frequencies_cm-1": [78, 92, 217, 241, 291, 294, 582, 600], "permittivity_that_each_adds": [1.79, 2.41, 0.03, 0.08, 0.04, 0.13, 0.29, 0.15], "other_optical_frequencies_cm-1": [81, 125, 240, 243, 554, 576], "highest_polar_longitudinal_frequency_cm-1": 652}, "structure": {"cell": {"a": 5.366, "c": 15.119}, "sites": [["Ba", "3a", 0, 0, 0], ["Pd", "3b", 0, 0, 0.5], ["F", "18f", 0.0118, 0.4331, 0.0921]], "relaxed_in": "r²SCAN", "starting_structure": "a calculated one from the Alexandria database"}, "ground_state": {"method": "r²SCAN", "program": "dft", "energy_above_hull_meV_per_atom": 55, "magnetic_order": "none"}, "notes_on_the_results": {"notes": ["Of the 4.93 that the ions add to the mean permittivity, 2.41 comes from the vibration at 92 cm⁻¹ (kinetic energy 60% Ba, 21% F and 19% Pd) and 1.79 from that at 78 cm⁻¹ (58% Ba, 28% F and 14% Pd). The polar vibrations' mean frequency, weighted by what each adds and taken over inverse squares, is 92 cm⁻¹.", "The lowest optical vibration's kinetic energy is 58% Ba, 28% F and 14% Pd, and the highest one's 69% F and 31% Pd.", "The structure's symmetry forbids piezoelectricity.", "The remaining notes are on the crystal's structure and ground state.", "The crystal lies 55 meV per atom above another structure of this formula, one built by analogy with a form of BaNiF₆, in space group R-3m."]}, "run_times": {"this_property": ["r²SCAN DFPT Γ-point phonons, permittivity and Born charges with their ground state (8 atoms, 5×5×5 k-mesh, further k-points of its own for the field's response): 11 s on 16 vCPUs (AMD EPYC)."]}}